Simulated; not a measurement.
{"formula": "Si", "space_group": "Fd-3m", "property": "the optical frequencies, with the atoms that move in each", "method": {"name": "lattice dynamics at Γ, starting from the crystal as relaxed in BEEF-vdW", "program": "VASP 6.6.1", "run_in": "BEEF-vdW", "as_run": ["VASP calculated the vibrations at Γ from displacements in BEEF-vdW, for the relaxed crystal."], "in_general": "The harmonic frequencies at the zone centre of the primitive cell are calculated in the ground state's own method and magnetic order, for a metal or an insulator. They leave out the longitudinal shift, anharmonicity and the rest of the zone, so they can't show that a crystal is stable. Against 15 or more crystals' measurements, r²SCAN's and HSE06's highest frequency was typically 2 or 3% off, more if soft. Our DFT code gives the force constants, or VASP the forces on displaced atoms, from which our own scripts take them. The scripts impose the crystal's symmetry and the acoustic sum rule, and find the modes."}, "notes": ["VASP calculated the vibrations at Γ from displacements in BEEF-vdW, for the relaxed crystal."], "structure": {"origin_choice": 2, "cell": {"a": 5.46}, "sites": [["Si", "8a", 0.125, 0.125, 0.125]], "relaxed_in": "BEEF-vdW", "starting_structure": "a measured one from the Crystallography Open Database"}, "values": {"lowest_optical_vibration_at_Γ_in_cm⁻¹": 510, "highest_vibration_at_Γ_without_the_longitudinal_shift_in_cm⁻¹": 510}, "notes_on_the_results": {"notes": ["Optical vibrations at Γ in cm⁻¹: 510 (×3).", "The root mean square of all the frequencies at Γ, with the three acoustic ones as zero, is 360 cm⁻¹."]}, "run_times": {"this_calculation": ["VASP, BEEF-vdW forces in one displaced cell for Γ phonons (2 atoms, 7×7×7 k-mesh): 20 s on 16 vCPUs (AMD EPYC)."]}}